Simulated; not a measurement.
{"formula": "RbNdTa2O7", "space_group": "P4/mmm", "property": "Seebeck coefficient against doping and temperature", "of": {"carriers": "electrons"}, "method": {"name": "Boltzmann equation at a constant relaxation time, on HSE06's bands without spin–orbit coupling, as our own script fitted them to its levels and r²SCAN's", "program": "Our DFT code and BoltzTraP2 26.3.1", "known_error": "In our only tests with gaps over 1 eV in r²SCAN, on three oxides and TiCoSb, whose gaps reach 2.2 eV, it fell short of all 14 measured coefficients, typically by a third. Those tests were with spin–orbit coupling."}, "notes": ["BoltzTraP2 interpolated the bands from 201 k-points that symmetry leaves distinct, and misses further points near the edges by about 1 meV.", "Each mass is that of one parabolic band with as many electrons and the same conductivity or Seebeck coefficient.", "While one sign of carrier conducts, the coefficient depends on how the relaxation time changes with energy, and not on its length. The second set of values has scattering in proportion to the density of states, which in doped crystals missed measurements by more, nearly always falling short, and sometimes had the wrong sign.", "The highest power factor is sought among the dopings of 10¹⁷ to 10²¹ per cm³ that give the coefficient the carriers' own sign, and leave the Fermi level within 0.5 eV of the gap.", "Doping only moves the Fermi level in the static crystal's bands, which is crude at 10²¹ per cm³. Phonon drag and polarons are left out, and whether the crystal can be so doped or so heated isn't calculated.", "The remaining notes are on the crystal's structure and ground state.", "Nd is calculated as trivalent, with its 4f electrons held in the core, so their moment and levels are left out. Its PAW file is pslibrary's, regenerated with an added f projector that was set by agreement with VASP.", "The gap in r²SCAN is usually too narrow, but the 4f levels that are left out, above all Pr's and Tb's, can really lie inside a wide gap, and make the real one narrower still.", "The ground state's values with spin–orbit coupling are our DFT code's without it, plus the changes that VASP finds in r²SCAN, since our DFT code can't add it with our PAW files that hold 4f electrons in the core."], "caution": "Some of these results are doubtful; see the notes after them.", "values": {"net_doping_per_cm3": [1e+18, 1e+19, 1e+20, 1e+21], "seebeck_coefficient_microvolt_per_K": {"300 K": [-468, -270, -83, -19], "600 K": [-534, -336, -147, -39], "900 K": [-582, -384, -194, -56]}, "seebeck_coefficient_with_scattering_by_density_of_states_microvolt_per_K": {"300 K": [-463, -265, -76, -15], "600 K": [-516, -317, -117, -30], "900 K": [-548, -349, -152, -42]}, "seebeck_coefficient_by_axis_microvolt_per_K": {"a": {"300 K": [-468, -270, -83, -19], "600 K": [-534, -336, -147, -39], "900 K": [-582, -384, -194, -56]}, "c": {"300 K": [-361, -163, -37, -47], "600 K": [-453, -258, -120, -94], "900 K": [-561, -370, -230, -151]}}, "conductivity_over_relaxation_time_1e18_per_ohm_m_s": {"300 K": [0.057, 0.57, 5.5, 44], "600 K": [0.055, 0.55, 5.4, 44], "900 K": [0.053, 0.53, 5.2, 43]}, "conductivity_over_relaxation_time_by_axis_1e18_per_ohm_m_s": {"a": {"300 K": [0.086, 0.86, 8.3, 66], "600 K": [0.083, 0.83, 8.1, 66], "900 K": [0.08, 0.8, 7.8, 65]}, "c": {"300 K": [6.6e-07, 5.4e-06, 1.5e-05, 0.00034], "600 K": [2.9e-07, 2.7e-06, 1.6e-05, 0.00035], "900 K": [2.2e-07, 2.1e-06, 1.7e-05, 0.0004]}}, "fermi_level_above_the_conduction_band_bottom_eV": {"300 K": [-0.09, -0.02, 0.08, 0.46], "600 K": [-0.21, -0.09, 0.06, 0.46], "900 K": [-0.36, -0.18, 0.03, 0.45]}, "conductivity_mass_in_electron_masses": {"300 K": [0.49, 0.49, 0.51, 0.64], "600 K": [0.51, 0.51, 0.52, 0.64], "900 K": [0.53, 0.53, 0.54, 0.65]}, "seebeck_mass_in_electron_masses": {"300 K": [0.82, 0.8, 0.63, 0.64], "600 K": [0.69, 0.68, 0.64, 0.64], "900 K": [0.66, 0.66, 0.65, 0.64]}, "highest_power_factor_over_relaxation_time_1e10_W_per_m_K2_s": {"300 K": 5.3, "600 K": 12, "900 K": 21}, "doping_at_that_power_factor_per_cm3": {"300 K": 3e+19, "600 K": 9e+19, "900 K": 3e+20}, "seebeck_coefficient_at_that_power_factor_microvolt_per_K": {"300 K": -169, "600 K": -152, "900 K": -126}, "gap_of_these_bands_eV": 3.68}, "structure": {"cell": {"a": 3.864, "c": 11.187}, "sites": [["Rb", "1a", 0, 0, 0], ["Nd", "1b", 0, 0, 0.5], ["Ta", "2h", 0.5, 0.5, 0.2985], ["O", "1d", 0.5, 0.5, 0.5], ["O", "2h", 0.5, 0.5, 0.1388], ["O", "4i", 0, 0.5, 0.3381]], "relaxed_in": "r²SCAN", "starting_structure": "a calculated one from the Open Quantum Materials Database"}, "ground_state": {"method": "r²SCAN", "program": "our DFT code", "energy_above_hull_meV_per_atom": 42, "magnetic_order_without_4f_moments": "none"}, "notes_on_the_results": {"notes": ["The bands are r²SCAN's, corrected by a fit to HSE06's own levels at 58 k-points. Near the edges the fit misses a point that is left out of it by about 1 meV, on average.", "The bands have a gap of 3.68 eV, against a gap of 2.65 eV in r²SCAN. The 4f electrons of Nd are held in the core. That leaves out their moments, which would scatter the carriers, and their levels, which may lie in the gap and trap them.", "Within 0.3 eV of their bottom, the conduction bands have minima at Γ (one valley) and at Z (one valley, 0.22 eV higher). Valleys with a barrier of under 15 meV between them count as one.", "These bands leave out spin–orbit coupling, which our DFT code can't give with the PAW files that we made to hold 4f in the core. It would change the coefficient wherever it splits or moves a band's edge. In VASP's r²SCAN, the bands have a gap of 2.61 eV with it, and a gap of 2.65 eV without.", "The values without an axis are for grains of all orientations side by side. It can conduct under 5% as well along c as it does at best, so the coefficient there is of little use."]}, "run_times": {"this_property": ["Our DFT code, r²SCAN single point with band energies, 3 runs (11 atoms, 50 k-points): from 8 s (bands at 10 k-points) to 13 s (bands at 72 k-points) on 4 vCPUs (AMD EPYC), summing to 31 s.", "Our DFT code, r²SCAN single point with band energies (11 atoms, 50 k-points, bands at 129 k-points): 9 s on 16 vCPUs (AMD EPYC).", "Gaussian-process model of a hybrid's correction to the bands, 3 runs: 1 to 2 s each on 4 vCPUs (AMD EPYC), summing to 5 s.", "Our DFT code, HSE06 single point with band energies, 2 runs (11 atoms, 36 k-points, light settings): 1.8 min (bands at 20 k-points) and 2.6 min (bands at 28 k-points) on 16 vCPUs (AMD EPYC).", "BoltzTraP2, band interpolation and Boltzmann transport (11 atoms, 9 bands, 201 irreducible k-points): 4 s on 4 vCPUs (AMD EPYC).", "BoltzTraP2, band interpolation and search for valleys (11 atoms, 9 bands, 201 irreducible k-points): 3 s on 4 vCPUs (AMD EPYC).", "Together these used 76 vCPU-minutes."]}}